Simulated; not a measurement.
{"formula": "MoCl3", "space_group": "P-31c", "property": "magnetic ordering temperature, exchange couplings and magnons", "method": {"name": "r²SCAN+U+rVV10 (U = 2.7 eV on Mo) fit to collinear orders' energies, with a classical Monte Carlo", "program": "The DFT code and UppASD 6.0.2", "known_error": "On oxides and fluorides with a U it was mostly too low, and came within a quarter of the measured ordering temperature for 7 of 9 in our first test but only 1 of 11 in a second, where it gave 0.1 to 2 times the measured one, and it was far too high for a ferromagnetic iodide."}, "notes": ["The couplings are from the energies of collinear orders, with the relaxed crystal held. 12 runs were made, in cells of up to 32 atoms. The k-meshes have 16 to 32 points.", "The magnons are from linear spin-wave theory without anisotropy.", "The Curie–Weiss temperature is much rougher than an ordering temperature, and can have the wrong sign where couplings compete.", "A coupling's neighbours are the number of such pairs that an atom of its first site has, on average.", "With the same couplings, quantum spins S would have mean-field and Curie–Weiss temperatures (S + 1)/S times as large as these classical ones.", "With a U the couplings and magnons may still be too strong. Classical spins order too low, which can hide that in the temperature.", "An element's sites are numbered as they come in the structure.", "The remaining notes are on the crystal's structure and ground state.", "r²SCAN+U+rVV10 can choose the wrong magnetic order, or give one to a crystal that really has none."], "caution": "Some of these results are doubtful; see the notes after them.", "values": {"neel_temperature_K": 50, "mean_field_temperature_K": 104, "curie_weiss_temperature_K": -100, "model_keeps_the_order": true, "magnon_bandwidth_meV": 18, "fastest_magnon_speed_km_per_s": 7.1, "slowest_magnon_speed_km_per_s": 1.6, "mean_spins_with_what_they_induce_μB": {"Mo1": 3.0, "Mo2": 3.0}, "chief_couplings": [{"pair": "Mo1–Mo2", "distance_Å": 3.58, "neighbours": 3, "spins": "opposed", "J_meV": -8.5}, {"pair": "Mo1–Mo2", "distance_Å": 6.85, "neighbours": 6, "spins": "parallel", "J_meV": 0.03}, {"pair": "Mo1–Mo2", "distance_Å": 7.15, "neighbours": 3, "spins": "opposed", "J_meV": -0.26}, {"pair": "Mo1–Mo1", "distance_Å": 5.84, "neighbours": 2, "spins": "opposed", "J_meV": -0.21}, {"pair": "Mo1–Mo1", "distance_Å": 6.19, "neighbours": 6, "spins": "parallel", "J_meV": 0.05}, {"pair": "Mo2–Mo2", "distance_Å": 6.19, "neighbours": 6, "spins": "parallel", "J_meV": 0.05}, {"pair": "Mo2–Mo2", "distance_Å": 6.85, "neighbours": 6, "spins": "opposed", "J_meV": 0.03}]}, "structure": {"cell": {"a": 6.193, "c": 11.684}, "sites": [["Mo", "2a", 0, 0, 0.25], ["Mo", "2c", "1/3", "2/3", 0.25], ["Cl", "12i", 0.0106, 0.3335, 0.1293]], "relaxed_in": "r²SCAN+U+rVV10 (U = 2.7 eV on Mo)", "starting_structure": "a measured one from the Crystallography Open Database"}, "ground_state": {"method": "r²SCAN+U+rVV10", "program": "dft", "energy_above_hull_meV_per_atom": 0, "magnetic_order": "antiferromagnetic"}, "notes_on_the_results": {"notes": ["They are fitted to E = −Σ J e·e over pairs of unit vectors, so a positive J favours parallel spins. There are 7 couplings, out to 7.2 Å, which take in those of longer bonds. The fit misses the energies by 0.01 meV per spin, where those energies span 26 meV per spin.", "All of one atom's couplings add up to: Mo1 +27.1, Mo2 +26.5 meV. In such a sum each counts as positive where it favours this order. In the model, parallel spins lie 26 meV per spin above this order, with the structure held.", "In the model this order is stable against every small turn, so no spiral, canting or other order lies lower.", "In one direction its order has next to no stiffness, since its layers or chains are hardly coupled or since couplings cancel, and a lone layer or chain of such spins never quite orders. So the Monte Carlo's figure is only an estimate: the temperature at which the order spreads across the finite sample that was simulated, or across one of its layers. Whether and where the real crystal orders would depend on its anisotropy and on quantum fluctuations, which are left out.", "The remaining notes are on the crystal's structure and ground state.", "Its volume ends 9% larger than in the measured structure from which it began, which is beyond the usual error.", "The crystal's relaxation began in space group C2/c with 16 atoms in the primitive cell, and ended within 0.03 Å of the higher symmetry of space group P-31c.", "The gap in r²SCAN+U+rVV10 may be too narrow, but a U on Mo or W can also open a gap in a crystal that is really a metal."]}, "run_times": {"this_property": ["r²SCAN+U+rVV10 single point, 12 runs (spin-polarised): from 8 s (16 atoms, 32 k-points) to 34 s (32 atoms, 16 k-points) on 16 vCPUs (AMD EPYC), summing to 3.7 min.", "UppASD, classical Heisenberg Monte Carlo temperature scan with the model's ground state and spin waves (4 spins and 44 couplings per cell, supercells of some thousands of spins): 44 s on 16 vCPUs (AMD EPYC).", "Together these used 71 vCPU-minutes."]}}